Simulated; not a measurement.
{"formula": "C36H12F4N4", "space_group": "P-1", "property": "electric field gradients and quadrupole couplings", "method": {"name": "r²SCAN+rVV10", "program": "dft", "known_error": "In our tests on 74 crystals, 83 quadrupole couplings of various elements lay typically 10% from the measured ones, and within 25% four times in five, though small ones can be far off."}, "notes": ["The gradients are for atoms at rest. Vzz is the tensor's principal value of largest size. A coupling is the size of eQVzz/h, for the isotope's tabulated quadrupole moment Q (Stone, IAEA, INDC(NDS)-0833, 2021). A site's number counts its element's sites in the structure's order.", "Our tests had no ²H, and no ¹⁴N in a molecule. Where water or a CH₃, NH₃ or NH₄ group turns, a measured coupling is an average, and can be far smaller."], "caution": "The crystal's structure or ground state is in some doubt; see the notes after the results.", "values": {"sites": {"C1": {"Vzz_1e21_V_per_m2": 3.09, "asymmetry": 0.19}, "C2": {"Vzz_1e21_V_per_m2": 2.64, "asymmetry": 0.05}, "C3": {"Vzz_1e21_V_per_m2": 2.6, "asymmetry": 0.09}, "C4": {"Vzz_1e21_V_per_m2": 3.24, "asymmetry": 0.21}, "C5": {"Vzz_1e21_V_per_m2": 2.88, "asymmetry": 0.09}, "C6": {"Vzz_1e21_V_per_m2": 2.65, "asymmetry": 0.05}, "C7": {"Vzz_1e21_V_per_m2": 2.74, "asymmetry": 0.08}, "C8": {"Vzz_1e21_V_per_m2": 3.08, "asymmetry": 0.28}, "C9": {"Vzz_1e21_V_per_m2": 3.16, "asymmetry": 0.13}, "C10": {"Vzz_1e21_V_per_m2": 3.51, "asymmetry": 0.24}, "C11": {"Vzz_1e21_V_per_m2": 2.98, "asymmetry": 0.27}, "C12": {"Vzz_1e21_V_per_m2": 3.16, "asymmetry": 0.22}, "C13": {"Vzz_1e21_V_per_m2": -2.88, "asymmetry": 0.06}, "C14": {"Vzz_1e21_V_per_m2": 3.89, "asymmetry": 0.58}, "C15": {"Vzz_1e21_V_per_m2": 0.98, "asymmetry": 0.4}, "C16": {"Vzz_1e21_V_per_m2": -3.03, "asymmetry": 0.06}, "C17": {"Vzz_1e21_V_per_m2": 4.02, "asymmetry": 0.52}, "C18": {"Vzz_1e21_V_per_m2": 1.81, "asymmetry": 0.02}, "H1": {"Vzz_1e21_V_per_m2": 2.81, "asymmetry": 0.06, "isotope": "2H", "quadrupole_coupling_size_MHz": 0.194, "highest_NQR_line_MHz": 0.149}, "H2": {"Vzz_1e21_V_per_m2": 2.88, "asymmetry": 0.05, "isotope": "2H", "quadrupole_coupling_size_MHz": 0.199, "highest_NQR_line_MHz": 0.152}, "H3": {"Vzz_1e21_V_per_m2": 2.86, "asymmetry": 0.06, "isotope": "2H", "quadrupole_coupling_size_MHz": 0.198, "highest_NQR_line_MHz": 0.151}, "H4": {"Vzz_1e21_V_per_m2": 2.82, "asymmetry": 0.07, "isotope": "2H", "quadrupole_coupling_size_MHz": 0.195, "highest_NQR_line_MHz": 0.149}, "H5": {"Vzz_1e21_V_per_m2": 2.81, "asymmetry": 0.07, "isotope": "2H", "quadrupole_coupling_size_MHz": 0.194, "highest_NQR_line_MHz": 0.149}, "H6": {"Vzz_1e21_V_per_m2": 2.83, "asymmetry": 0.07, "isotope": "2H", "quadrupole_coupling_size_MHz": 0.195, "highest_NQR_line_MHz": 0.15}, "N1": {"Vzz_1e21_V_per_m2": -8.39, "asymmetry": 0.16, "Vzz_axis": "towards a neighbouring C", "isotope": "14N", "quadrupole_coupling_size_MHz": 4.15, "highest_NQR_line_MHz": 3.27}, "N2": {"Vzz_1e21_V_per_m2": -8.11, "asymmetry": 0.12, "Vzz_axis": "towards a neighbouring C", "isotope": "14N", "quadrupole_coupling_size_MHz": 4.01, "highest_NQR_line_MHz": 3.13}, "F1": {"Vzz_1e21_V_per_m2": 28.6, "asymmetry": 0.16}, "F2": {"Vzz_1e21_V_per_m2": 28.4, "asymmetry": 0.15}}}, "structure": {"cell": {"a": 6.888, "b": 8.556, "c": 11.21, "alpha": 109.78, "beta": 105.17, "gamma": 90.19}, "sites": [["C", "2i", 0.0223, 0.1942, 0.2511], ["C", "2i", 0.0432, 0.1184, 0.4448], ["C", "2i", 0.0596, 0.0407, 0.6388], ["C", "2i", 0.0765, 0.9603, 0.8296], ["C", "2i", 0.0868, 0.2366, 0.3896], ["C", "2i", 0.1029, 0.1588, 0.5835], ["C", "2i", 0.1193, 0.0816, 0.7775], ["C", "2i", 0.1944, 0.3932, 0.4756], ["C", "2i", 0.2078, 0.3174, 0.6673], ["C", "2i", 0.221, 0.2417, 0.8589], ["C", "2i", 0.2531, 0.4323, 0.6095], ["C", "2i", 0.2643, 0.3555, 0.8053], ["C", "2i", 0.2848, 0.8073, 0.1238], ["C", "2i", 0.3971, 0.8506, 0.4087], ["C", "2i", 0.3963, 0.9522, 0.2257], ["C", "2i", 0.445, 0.0766, 0.1781], ["C", "2i", 0.4458, 0.8752, 0.5398], ["C", "2i", 0.4476, 0.9746, 0.3599], ["H", "2i", 0.0511, 0.2854, 0.2084], ["H", "2i", 0.1261, 0.9909, 0.9357], ["H", "2i", 0.2279, 0.482, 0.4322], ["H", "2i", 0.2652, 0.2729, 0.965], ["H", "2i", 0.334, 0.5524, 0.6747], ["H", "2i", 0.3412, 0.4776, 0.8689], ["N", "2i", 0.1901, 0.6961, 0.0346], ["N", "2i", 0.4801, 0.1735, 0.1332], ["F", "2i", 0.2977, 0.7058, 0.3238], ["F", "2i", 0.39, 0.7527, 0.5754]], "relaxed_in": "r²SCAN+rVV10", "starting_structure": "a measured one from the Crystallography Open Database"}, "ground_state": {"method": "r²SCAN+rVV10", "program": "dft", "energy_above_hull_meV_per_atom": 357, "magnetic_order": "none"}, "notes_on_the_results": {"notes": ["By Löwdin's projections, N1's p orbital along the axis of Vzz holds 1.49 electrons, and the two across it 1.08 each on average; N2's p orbital along the axis of Vzz holds 1.49 electrons, and the two across it 1.09 each on average. These counts move charge from anions to cations, so they compare only between sites with like neighbours, and to about 0.03 electron. In our tests such counts followed large changes of a gradient, but not always those of about 10%.", "The remaining notes are on the crystal's structure and ground state.", "In our tests on crystals of molecules, so narrow a gap in r²SCAN+rVV10 was typically 25 to 40% narrower than HSE06's, which may itself be too narrow."]}, "run_times": {"this_property": ["r²SCAN+rVV10 single point with electric field gradients (56 atoms, 72 k-points): 50 s on 16 vCPUs (Intel Xeon).", "r²SCAN+rVV10 single point (56 atoms, 72 k-points): 25 s on 16 vCPUs (AMD EPYC).", "Together these used 20 vCPU-minutes."]}}